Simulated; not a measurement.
{"formula": "MgAg2Au8", "space_group": "C2/m", "property": "Bader charges", "method": {"name": "r²SCAN, with Bader's analysis of the density", "program": "our DFT code", "known_error": "In our tests on over 100 crystals, our DFT code's and VASP's mean charges of an element differed by 0.01 e in the median, and by about 0.3 e at most, in perchlorates, where our DFT code's match a calculation with all the electrons."}, "notes": ["Sites are numbered by element in the order of the structure's list, and are given only where an element's atoms differ by 0.05 e or more.", "A Bader charge is not an oxidation state: in a salt it's usually smaller, and in an alloy it also counts how the atoms share the space.", "Our own script averages the atoms' charges, and gives any maximum of the density on a bond between two like atoms of a non-metal or metalloid to those atoms.", "Electrons between the atoms, as in an electride, count as an atom's unless the density has a maximum there.", "The values leave out spin–orbit coupling."], "structure": {"cell": {"a": 14.875, "b": 4.085, "c": 6.529, "beta": 105.33}, "sites": [["Mg", "2a", 0, 0, 0], ["Ag", "4i", 0.2749, 0, 0.3677], ["Au", "4i", 0.0904, 0, 0.4452], ["Au", "4i", 0.1812, 0, 0.911], ["Au", "4i", 0.3651, 0, 0.8219], ["Au", "4i", 0.4542, 0, 0.2705]], "relaxed_in": "r²SCAN", "starting_structure": "a calculated one from the Alexandria database"}, "values": {"mean_charges_e": {"Mg": 1.66, "Ag": 0.25, "Au": -0.27}, "charges_of_unlike_sites_e": {"Au1": -0.23, "Au2": -0.22, "Au3": -0.33, "Au4": -0.29}, "mean_basin_volumes_Å3": {"Mg": 5.5, "Ag": 15.6, "Au": 19.3}}, "ground_state": {"method": "r²SCAN", "program": "our DFT code", "energy_above_hull_meV_per_atom": 2, "magnetic_order": "none"}, "run_times": {"this_property": ["Our DFT code, r²SCAN single point with Bader charges (11 atoms, 450 k-points): 23 s on 16 vCPUs (Intel Xeon)."]}}